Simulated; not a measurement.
{"formula": "ScMg2Rh", "space_group": "I4/mmm", "property": "plasma frequency and Fermi velocity", "method": {"name": "r²SCAN", "program": "The DFT code and BoltzTraP2 26.3.1", "known_error": "In our tests on 28 metals, its plasma frequencies missed the measured ones by 13% in the median and were mostly too high, most of all in the magnets Fe and FeSn, at 1.7 and 2.6 times the measured."}, "notes": ["BoltzTraP2 interpolated the bands from 335 irreducible k-points. The sums over the Fermi surface are at 300 K, without spin–orbit coupling. The plasma frequency is Drude's, unscreened. All electrons are taken to have one mean free path λ, which isn't calculated. Correlations that make electrons heavier are left out."], "structure": {"cell": {"a": 4.494, "c": 15.293}, "sites": [["Sc", "4e", 0, 0, 0.153], ["Mg", "4c", 0, 0.5, 0], ["Mg", "4e", 0, 0, 0.3551], ["Rh", "4d", 0, 0.5, 0.25]], "relaxed_in": "r²SCAN", "starting_structure": "a calculated one from the Alexandria database"}, "values": {"plasma_frequency_eV": 4.37, "rms_fermi_velocity_1e5_m_per_s": 6.14, "resistivity_times_mean_free_path_1e-16_ohm_m2": 16.4, "lowest_plasma_frequency_eV": 4.25, "highest_plasma_frequency_eV": 4.61, "resistivity_times_mean_free_path_along_best_axis_1e-16_ohm_m2": 14.0, "resistivity_times_mean_free_path_along_worst_axis_1e-16_ohm_m2": 17.9}, "ground_state": {"method": "r²SCAN", "program": "dft", "energy_above_hull_meV_per_atom": 50, "magnetic_order": "none"}, "notes_on_the_results": {"notes": ["The plasma frequency is 4.25 eV in the ab plane and 4.61 along c, with a root mean square of 4.37. On their own k-mesh, these sums have 0.37 states per eV and atom at the Fermi level.", "The resistivity times λ is 17.9 × 10⁻¹⁶ Ω m² in the ab plane and 14.0 along c, with a harmonic mean of 16.4."]}, "run_times": {"this_property": ["r²SCAN single point with band energies (8 atoms, 288 k-points, bands at 60 k-points): 13 s on 4 vCPUs (AMD EPYC).", "r²SCAN single point with band energies, 4 runs (8 atoms, 288 k-points): from 7 s (bands at 161 k-points) to 11 s (bands at 320 k-points) on 16 vCPUs (AMD EPYC), summing to 36 s.", "BoltzTraP2, band interpolation and Boltzmann transport, 3 runs (8 atoms, 7 bands): from 7 s (60 irreducible k-points) to 9 s (161 irreducible k-points) on 4 vCPUs (Intel Xeon), summing to 23 s.", "Together these used 12 vCPU-minutes."]}}